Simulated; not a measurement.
{"formula": "HgZn3Se4", "space_group": "Pmn2_1", "property": "point defect", "of": {"defect": "La on Hg's site"}, "method": {"name": "r²SCAN+rVV10 supercell at one k-point, searched from several starting structures in PBEsol, corrected for its size, and set against HSE06's band edges", "program": "VASP 6.6.1, with our DFT code for the band edges and the permittivity, and pydefect 0.10.1 for the correction", "known_error": "Twenty donors' levels were 0.15 eV from measured ones on average, but the seven deeper than 0.1 eV were 0.4 off and the worst 1.4; formation energies were 0.5 eV off for Schottky and Frenkel pairs, nearly all in halides, and a like calculation of neutral oxygen vacancies was 0.8 eV off."}, "notes": ["Charges from +1 to −1 were calculated, in a supercell of 48 atoms whose images lie 9.7 Å apart. There, at one mean-value k-point, away from Γ, VASP relaxed ten defect structures with PBEsol, and then, with r²SCAN+rVV10, the best at each charge that the defect held. A relaxation stops, often at its first step in the second functional, once it is predicted to gain under 4 meV more in the first or 8 meV in the second, and that gain is counted. One that runs out of steps may have up to 50 meV left. The size correction (after Kumagai and Oba) uses a static permittivity of 10.9 to 11.7 by axis.", "Only the nearest neighbours are listed, so longer bonds may be left out.", "The remaining notes are on the crystal's structure and ground state.", "Without spin–orbit coupling, a narrow gap in r²SCAN+rVV10 of a compound of Sb, Te, Hg or Tl can be too wide as well as too narrow."], "caution": "Some of these results are doubtful; see the notes after them.", "values": {"stable_charges": null, "transition_levels": null, "formation_energy_with_fermi_level_at_valence_band_top_eV": null, "formation_energy_with_fermi_level_in_mid_gap_eV": null}, "structure": {"cell": {"a": 8.127, "b": 7.031, "c": 6.69}, "sites": [["Hg", "2a", 0, 0.1651, 0], ["Zn", "2a", 0, 0.8261, 0.4948], ["Zn", "4b", 0.2495, 0.3357, 0.4927], ["Se", "2a", 0, 0.161, 0.3953], ["Se", "2a", 0, 0.8109, 0.86], ["Se", "4b", 0.2364, 0.6579, 0.3583]], "relaxed_in": "r²SCAN+rVV10", "starting_structure": "a calculated one from the Alexandria database"}, "ground_state": {"method": "r²SCAN+rVV10", "program": "our DFT code", "energy_above_hull_meV_per_atom": 15, "magnetic_order": "none"}, "notes_on_the_results": {"notes": ["The band edges are HSE06's, by our DFT code, 1.7 eV apart. Aligned by the mean electrostatic potential, HSE06's valence-band top lies 0.30 eV below r²SCAN+rVV10's, and its conduction-band bottom 0.28 eV above r²SCAN+rVV10's, whose gap is 1.12 eV with the supercell's settings. These values leave out spin–orbit coupling, which narrows the ground state's gap by 0.10 eV. Unless it is said below, a deep level stays put while those edges move, so its depth changes by that edge's shift.", "The defect's levels aren't settled, since at a charge of −1 the whole cell rearranged. Started from the same rearrangement, the perfect supercell gains nothing that matters in PBEsol, so the rearrangement is the defect's own, and reaches too far for this cell.", "The study goes on without counting those runs of the defect, so none of the numbers below is settled. That leaves no calculated state at a charge of −1, though one there may be stable. It may lie far lower, so any formation energy below may be far too high, and any charge beyond those that were calculated is a guess. As the Fermi level rises through the gap, the defect's charge goes from +1 to 0. (+1/0) is shallow: no deeper state of its electron was found, and a hydrogen-like model with a calculated band mass of 0.11 free-electron masses binds it by roughly 0.012 eV.", "At a charge of +1, it has 5 Se at 2.84 to 3.25 Å, where Hg had 4 Se at 2.65 Å, and lies 0.6 Å off the site.", "Formation energy, not settled: 1.45 eV with the Fermi level in mid-gap (0.60 eV at the valence-band top and 2.28 eV at the conduction-band bottom), under the conditions of growth that favour the defect most, with chemical potentials, counted from the elements at 0 K, of −5.13 eV for La and 0.00 eV for Hg, in equilibrium with elemental Hg, solid HgSe from the Materials Project and solid La₁₀Se₁₉ from the Materials Project. These energies put the crystal 15 meV per atom above its competing phases of other formulas, which is within the functional's error, so it is taken as level with them, which narrows the chemical potentials' range or fixes them.", "At a charge of −1 at least one starting structure didn't settle, or rearranged the whole cell, and is left out. Where La has a partly filled d or f shell, its levels are less sure, since r²SCAN misplaces such a shell.", "These further numbers aren't settled. A state at a charge of −1 isn't counted, since the whole cell rearranged. If it is counted, then by r²SCAN+rVV10's own states, at +1 and −1, the uncounted state at a charge of −1 misses being stable by 0.43 eV."]}, "run_times": {"this_property": ["Our DFT code, r²SCAN single point, 2 runs (16 atoms): 26 s (36 k-points) and 62 s (96 k-points) on 4 vCPUs (Intel Xeon).", "Our DFT code, r²SCAN single point with band energies (16 atoms, 36 k-points, bands at 72 k-points): 19 s on 16 vCPUs (AMD EPYC).", "Our DFT code, r²SCAN single point with band energies, 2 runs (16 atoms): 12 s (36 k-points, bands at 5 k-points) and 51 s (54 k-points, bands at 4 k-points) on 4 vCPUs.", "Our DFT code, HSE06 single point (16 atoms, 54 k-points): 4.9 min on 16 vCPUs (AMD EPYC).", "Our DFT code, r²SCAN DFPT Γ-point phonons, permittivity and Born charges with their ground state (16 atoms, 72 k-points, 150-point k-mesh for the density and further k-points of its own for the field's response): 16 min on 4 vCPUs (Intel Xeon 6975P-C).", "pydefect, finite-size charge corrections, 16 runs: 2 to 4 s each on 4 vCPUs (AMD EPYC), summing to 38 s.", "Its runs, timed or not, include those on the perfect crystal, and any on an element, but not those behind its hull of competing phases."]}}